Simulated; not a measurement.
{"material": "amorphous B₅₃Mg₄₇ oxynitride with 32% N", "nominal_atomic_percent": {"B": 25.35, "Mg": 22.48, "N": 16.69, "O": 35.47}, "how_its_cells_were_made": "The learned potential PET-MAD-S 1.6 cooled 6 melts of about 101 atoms (starting temperature 2600 to 3200 K) at 71 to 89 K/ps, with its pressure corrected to DFT's, to 45% of their starting temperature, and then to 300 K in a few ps. VASP, in r²SCAN+rVV10 without spin, then relaxed each glass's atoms and volume at 0 K. Springs kept the hot anions from pairing. So fast a quench leaves more disorder than a real glass has, and the composition may really crystallise or unmix.", "caution": "Some of these results are doubtful; see the notes after them.", "cells": 6, "density": {"method": "The volume that VASP's r²SCAN+rVV10 gave after the learned potential's quench.", "known_error": "It was 4% from the measured density (root mean square) in 45 oxide glasses and dense films.", "g_per_cm3": 2.53}, "thermal_conductivity": {"method": "Calculated by the harmonic theory of Allen and Feldman, in r²SCAN+rVV10 without spin, by our plane-wave PAW DFT code. That relaxed each cell's atoms again at its volume, to 0.003 eV/Å, and found its force constants by perturbation theory, at 500 eV and Γ. They were interpolated to 4×4×4 wavevectors, with the long-ranged forces of the Born charges. A mode's diffusivity sums its couplings to the others by the heat flux, and we gave that sum's delta function a Gaussian's standard deviation of 1.5 to 1.6 meV, which is four spacings of the lower half of the modes. The modes have Bose–Einstein statistics, and the structure is frozen at every temperature. Anharmonicity, the long free paths of sound waves, any electrons' heat and a film's interfaces are left out.", "known_error": "It usually reads low, and it failed its check on films. For about 55 bulk oxide glasses at room temperature, it gave a median 0.8 of the measured value, and 0.65 to 1.1 for eight in ten. About a quarter of those were measured as diffusivities, which we multiplied by our own heat capacities. For 19 oxide and nitride films the median was 0.8 too, but that range was 0.5 to 1.6, and it predicted the changes between one laboratory's films no better than assuming none. In–Zn and In–Ga–Zn oxides read 0.45 to 0.75, and no oxide of Hf or Zr could be checked. Other temperatures are nearly unchecked, and the cold values can be much lower still, as Si₃N₄'s was at 100 K.", "numerical_tests": "In tests on three to fourteen oxide cells each, other k-points, a higher cutoff or HSE06 moved the value at 300 K by under 2%. Twice the atoms moved Al₂O₃'s by 2%, and SiO₂'s by −1 ± 8%. VASP's force constants, with our own sum, agreed within 3% in two cells.", "cautions": ["Some of these results are doubtful; see the notes after them."], "at_300_k_w_per_m_k": 0.965, "its_standard_error_over_the_cells": 0.01, "by_cell_at_300_k_w_per_m_k": {"1": 0.981, "2": 0.929, "3": 1.0, "4": 0.928, "5": 0.943, "6": 1.01}, "thermal_diffusivity_at_300_k_mm2_per_s": 0.421, "by_temperature_w_per_m_k": {"100 K": 0.467, "150 K": 0.673, "200 K": 0.808, "250 K": 0.9, "300 K": 0.965, "400 K": 1.05, "500 K": 1.11, "600 K": 1.14}, "notes_on_the_results": {"cautions": ["In cell 2, some interpolated modes away from Γ are imaginary, and are left out."]}}, "minimum_thermal_conductivity": {"method": "Cahill and Pohl's formula, for comparison, with the speeds of sound from Voigt's averages of VASP's r²SCAN+rVV10 elastic constants. For those a learned potential proposed how the ions follow a strain.", "known_error": "For about 75 oxides and nitrides, the value at 300 K was a median 1.0 times the measured one, and 0.7 to 1.6 for eight in ten. Such cells' Young's moduli average about a fifth under the measured ones, so the speeds are probably a tenth low.", "longitudinal_and_transverse_speeds_km_per_s": [7.22, 3.86], "at_300_k_w_per_m_k": 1.3, "at_high_temperature_w_per_m_k": 1.7}, "thermodynamics": {"method": "Our harmonic sums over the same r²SCAN+rVV10 modes of our DFT code, at constant volume.", "known_error": "They weren't checked against measurements. They leave out anharmonicity, expansion, the glass transition and the configurational entropy.", "heat_capacity_j_per_g_k": {"100 K": 0.299, "150 K": 0.494, "200 K": 0.658, "250 K": 0.794, "300 K": 0.905, "400 K": 1.07, "500 K": 1.19, "600 K": 1.27}, "vibrational_entropy_at_300_k_j_per_k_and_mole_of_atoms": 13.1, "zero_point_energy_mev_per_atom": 108.0}, "vibrations": {"method": "Our sums over the same harmonic r²SCAN+rVV10 modes and Allen–Feldman diffusivities of our DFT code, with the cells pooled. A participation ratio is 1 where all atoms share a mode's energy equally.", "known_error": "They weren't checked against measurements. In four cells of various glasses, VASP's wavenumbers agreed within about 5 cm⁻¹ (root mean square). So small a cell describes the lowest band poorly, and overstates a localised mode's participation ratio.", "columns": ["per cent of the modes", "their mean diffusivity in mm²/s", "per cent of the conductivity at 300 K", "their mean participation ratio at Γ", "per cent of the infrared intensity at Γ, by the Born charges of every cell"], "by_wavenumber_per_cm": {"0 to 100": [3.4, 0.98, 13.4, 0.31, 0.5], "100 to 200": [11.6, 0.634, 28.3, 0.41, 1.9], "200 to 300": [14.2, 0.5, 25.5, 0.39, 3.9], "300 to 400": [12.1, 0.42, 16.4, 0.38, 6.2], "400 to 500": [10.7, 0.307, 9.2, 0.35, 7.5], "500 to 600": [8.2, 0.176, 3.4, 0.28, 4.2], "600 to 700": [8.1, 0.101, 1.6, 0.23, 4.6], "700 to 800": [7.7, 0.079, 0.9, 0.19, 4.4], "800 to 900": [3.2, 0.044, 0.2, 0.15, 2.3], "900 to 1000": [3.5, 0.045, 0.1, 0.11, 2.7], "1000 to 1100": [2.0, 0.049, 0.1, 0.1, 4.6], "1100 to 1200": [4.0, 0.144, 0.3, 0.12, 16.0], "1200 to 1300": [4.3, 0.207, 0.3, 0.12, 15.8], "1300 to 1400": [4.0, 0.231, 0.2, 0.12, 14.5], "1400 to 1500": [2.0, 0.225, 0.1, 0.07, 6.3], "1500 to 1600": [0.3, 0.06, 0.0, 0.03, 1.3], "1700 to 1800": [0.1, 0.019, 0.0, 0.02, 0.5], "1800 to 1900": [0.4, 0.059, 0.0, 0.02, 2.3], "1900 to 2000": [0.1, 0.047, 0.0, 0.03, 0.6]}}, "dielectric_response": {"method": "Perturbation theory in r²SCAN+rVV10 by our DFT code, on a shifted 2×2×2 mesh, with the ions' part from the harmonic modes at Γ. One soft mode can dominate that part in a cell, so these are medians over every cell.", "known_error": "These weren't themselves checked against measurements. In 356 oxide cells both constants were a median 2% above those of a method in VASP, whose static constant erred by about 25% against measured oxides. That one was 1.6 to 1.8 times too high for five of nine films with much La or Zr, and only 0.4 to 0.6 of the four highest measured constants, those of Nb₂O₅, SrTa₂O₆, LaLuO₃ and a bismuth borate.", "electronic_dielectric_constant": 2.95, "static_dielectric_constant": 8.68, "mean_born_charges_e": {"B": 1.94, "Mg": 2.03, "N": -1.99, "O": -1.74}}, "notes_on_the_results": {"caution": ["In these cells, as last relaxed in r²SCAN+rVV10 by our DFT code, boron has only two neighbours within 2 Å at 11 of 153 sites. The learned potential's fast quench often leaves such atoms, which a real glass needn't have. In r²SCAN+rVV10, cells with them typically have a harmonic mode at 1,800 to 2,100 cm⁻¹, which cells without them lack."]}, "run_times": ["r²SCAN+rVV10 relaxation, perturbation theory with a field and Allen–Feldman sums in our DFT code, 6 runs (96 to 105 atoms): 354 to 436 s each on 16 vCPUs (AMD EPYC)."]}